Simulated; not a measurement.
{"formula": "Y2Hf2O5Se2", "space_group": "I4/mmm", "property": "self-trapping of a carrier as a small polaron", "of": {"carrier": "electron"}, "method": {"name": "r²SCAN supercell at one k-point, searched from several distortions in PBEsol, with the carrier's self-interaction avoided by taking its energy from an orbital of the distorted, neutral cell and its forces from a run with a twentieth of it", "program": "VASP 6.6.1, with our DFT code for the permittivities", "known_error": "In 34 cases in oxides and halides, of which only three were free holes, it agreed with measurement on whether a carrier traps itself."}, "notes": ["A starting distortion around a single atom was calculated for Hf and Y, and for no other element.", "Only a few of the crystal's bonds and sites were distorted, so a trap elsewhere isn't ruled out.", "The values leave out spin–orbit coupling.", "The remaining notes are on the crystal's structure and ground state.", "The gap in r²SCAN is typically 20 to 30% too narrow, by our tests.", "With spin–orbit coupling a gap in r²SCAN is usually too narrow, so it needn't be nearer the real one than the gap without."], "structure": {"cell": {"a": 3.944, "c": 24.362}, "sites": [["Y", "4e", 0, 0, 0.3343], ["Hf", "4e", 0, 0, 0.0796], ["O", "2a", 0, 0, 0], ["O", "8g", 0, 0.5, 0.1031], ["Se", "4e", 0, 0, 0.2065]], "relaxed_in": "r²SCAN", "starting_structure": "a calculated one, made by putting other elements into a structure from the Materials Project or the Crystallography Open Database and relaxing it with the learned potential PET-OMat"}, "values": {"trapping_energy_eV": 0.0}, "ground_state": {"method": "r²SCAN", "program": "our DFT code", "energy_above_hull_meV_per_atom": 35, "magnetic_order": "none"}, "notes_on_the_results": {"notes": ["The supercell has 99 atoms, and its images lie 11.8 Å apart. In that cell, at one mean-value k-point, away from Γ, VASP relaxed three starting distortions with PBEsol, in which none bound the electron, and then the likeliest of them with r²SCAN. In r²SCAN, at that k-point, the undistorted cell's lowest empty orbital is 67% on Hf and 31% on Y, counting only what lies within spheres about the atoms, which would miss much of it if it is s-like.", "No self-trapped electron was found. From the likeliest starting structure it spread too far to count as localised in both functionals, even when the forces that it exerts on the atoms were artificially increased. So the trapping energy is given as 0. A large polaron, wider than the cell, isn't ruled out."]}, "run_times": {"this_property": ["Our DFT code, r²SCAN DFPT Γ-point phonons, permittivity and Born charges with their ground state (11 atoms, 100 k-points, further k-points of its own for the field's response): 35 s on 16 vCPUs (AMD EPYC).", "pydefect, finite-size charge corrections, 2 runs: 2 to 3 s each on 4 vCPUs (AMD EPYC)."]}}